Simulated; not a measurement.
{"formula": "LaSb3Te6", "space_group": "P2_1/m", "property": "point defect", "of": {"defect": "Sb vacancy", "site": ["Sb", "2e", 0.6073, 0.25, 0.1432]}, "method": {"name": "HSE06 supercell at one k-point, with the atoms held where r²SCAN+rVV10 left them after a search in PBEsol, and corrected for its size", "program": "VASP 6.6.1, with our DFT code for the band gap and the permittivities, and pydefect 0.10.1 for the correction"}, "notes": ["Charges from +1 to −3 were calculated, in a supercell of 60 atoms whose images lie 12.9 Å apart. There, at one mean-value k-point, away from Γ, VASP relaxed 33 defect structures with PBEsol, and then, with r²SCAN+rVV10, the best at each charge that the defect held. A relaxation stops, often at its first step in the second functional, once it is predicted to gain under 4 meV more in the first or 8 meV in the second, and that gain is counted. One that runs out of steps may have up to 50 meV left. The size correction (after Kumagai and Oba) uses a static permittivity of 23 to 55 by axis. Of three sites it is on the one that is lowest at a charge of −3, by 0.11 and 0.37 eV in PBEsol. Its other charges were started only there, and on another site its levels may differ.", "At a charge of −1 or above, the vacancy's holes can bond the anions around it in many ways. So further starting structures brought those anions together, or moved one towards the empty site. The most promising new structures, if any, were also relaxed in r²SCAN+rVV10, and count where it finds them clearly lower. A still lower one isn't ruled out.", "Only the nearest neighbours are listed, so longer bonds may be left out.", "The remaining notes are on the crystal's structure and ground state.", "Without spin–orbit coupling, a narrow gap in r²SCAN+rVV10 of a compound of Sb, Te, Hg or Tl can be too wide as well as too narrow.", "With spin–orbit coupling a gap in r²SCAN+rVV10 is usually too narrow, so it needn't be nearer the real one than the gap without."], "caution": "The crystal's structure or ground state is in some doubt; see the notes after the results.", "structure": {"cell": {"a": 13.04, "b": 4.298, "c": 13.028, "beta": 109.71}, "sites": [["La", "2e", 0.1941, 0.25, 0.0425], ["Sb", "2e", 0.3466, 0.25, 0.4537], ["Sb", "2e", 0.6073, 0.25, 0.1432], ["Sb", "2e", 0.9508, 0.25, 0.6917], ["Te", "2e", 0.1286, 0.25, 0.476], ["Te", "2e", 0.2346, 0.25, 0.798], ["Te", "2e", 0.5659, 0.25, 0.3867], ["Te", "2e", 0.6013, 0.25, 0.9208], ["Te", "2e", 0.756, 0.25, 0.7456], ["Te", "2e", 0.9743, 0.25, 0.1141]], "relaxed_in": "r²SCAN+rVV10", "starting_structure": "a guess, made by putting other elements into a known structure and scaling its cell"}, "values": {"host_band_gap_eV": 0.83, "stable_charges": [1, -1, -3], "transition_levels": [{"charges": "+1/-1", "above_valence_band_eV": 0.13, "below_conduction_band_eV": 0.71}, {"charges": "-1/-3", "above_valence_band_eV": 0.36, "below_conduction_band_eV": 0.47}]}, "ground_state": {"method": "r²SCAN+rVV10", "program": "our DFT code", "energy_above_hull_meV_per_atom": 33, "magnetic_order": "none"}, "notes_on_the_results": {"notes": ["VASP then ran HSE06 on three of the defect's structures and on the perfect cell, with the atoms held. Those are the states that were stable in r²SCAN or might become so, and the hybrid hasn't tested any other charge. The valence-band top is the perfect cell's highest level, moved by r²SCAN's step from its k-point to the true top, and the gap of 0.8 eV is HSE06's by our DFT code. These values leave out spin–orbit coupling, which narrows the ground state's gap by 0.18 eV.", "As the Fermi level rises through the gap, the defect's charge goes from +1 to −1, then −3. (+1/−1) lies 0.13 eV above the valence-band top and 0.71 eV below the conduction-band bottom. It takes more than one electron at once (negative U), and there the charge 0 lies 0.12 eV higher by a hydrogen-like estimate. (−1/−3) lies 0.36 eV above the valence-band top and 0.47 eV below the conduction-band bottom. It takes more than one electron at once (negative U), and there the charge −2 lies 0.31 eV higher by a hydrogen-like estimate.", "Counting from the valence-band top, the study from r²SCAN+rVV10's energies, in the same gap, has (+1/−1) at 0.04 eV; (−1/−3) at 0.29 eV.", "At a charge of −3, its 6 nearest Te (at first 2.87 to 3.39 Å away) move by up to 0.1 Å outwards and 0.1 Å inwards. At a charge of −1, its 6 nearest Te (at first 2.87 to 3.39 Å away) move by up to 0.1 Å outwards and 0.6 Å inwards, and two Te have formed a bond of 2.80 Å. At a charge of +1, one Te atom nearby moves 2.5 Å, into the empty site, and then has 2 Te at 2.79 to 2.82 Å.", "The remaining notes are on the crystal's structure and ground state.", "The ground state's band edges weren't searched for again with spin–orbit coupling, so its gap with that may be too wide."], "on_the_method": {"known_error": "This sort of defect wasn't checked systematically, but donors' levels deeper than 0.1 eV were 0.3 eV from measured ones on average, and anion vacancies' 0.5 eV."}}, "run_times": {"this_property": ["Our DFT code, r²SCAN single point (20 atoms, 18 k-points): 24 s on 4 vCPUs (AMD EPYC).", "Our DFT code, r²SCAN single point (20 atoms, 56 k-points): 14 s on 16 vCPUs (AMD EPYC).", "Our DFT code, r²SCAN single point with band energies, 5 runs (20 atoms): from 13 s (36 k-points, bands at 4 k-points) to 44 s (40 k-points, bands at 86 k-points) on 16 vCPUs, summing to 2.1 min.", "Our DFT code, HSE06 single point with band energies (20 atoms, 18 k-points, bands at 3 k-points): 3.8 min on 32 vCPUs (Intel Xeon).", "Our DFT code, r²SCAN DFPT Γ-point phonons, permittivity and Born charges with their ground state (20 atoms, 56 k-points, 312-point k-mesh for the density and further k-points of its own for the field's response): 5.5 min on 32 vCPUs (AMD EPYC).", "pydefect, finite-size charge corrections, 39 runs: 2 to 4 s each on 4 vCPUs (AMD EPYC), summing to 1.9 min.", "Its runs, timed or not, include those on the perfect crystal, and the semilocal search for the defect's structures."]}}